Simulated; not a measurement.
{"formula": "Mg3SbN", "space_group": "Pm-3m", "property": "Bader charges", "method": {"name": "r²SCAN, with Bader's analysis of the density", "program": "our DFT code", "known_error": "In our tests on over 100 crystals, our DFT code's and VASP's mean charges of an element differed by 0.01 e in the median, and by about 0.3 e at most, in perchlorates, where our DFT code's match a calculation with all the electrons."}, "notes": ["A Bader charge is not an oxidation state: in a salt it's usually smaller, and in an alloy it also counts how the atoms share the space.", "Our own script averages the atoms' charges, and gives any maximum of the density on a bond between two like atoms of a non-metal or metalloid to those atoms.", "The values leave out spin–orbit coupling.", "The remaining notes are on the crystal's structure and ground state.", "The gap in r²SCAN is typically 20 to 30% too narrow, by our tests.", "With spin–orbit coupling a gap in r²SCAN is usually too narrow, so it needn't be nearer the real one than the gap without."], "values": {"mean_charges_e": {"Mg": 1.66, "Sb": -2.47, "N": -2.52}, "mean_basin_volumes_Å3": {"Mg": 5.7, "Sb": 44.4, "N": 20.4}}, "structure": {"cell": {"a": 4.344}, "sites": [["Mg", "3c", 0, 0.5, 0.5], ["Sb", "1a", 0, 0, 0], ["N", "1b", 0.5, 0.5, 0.5]], "relaxed_in": "r²SCAN", "starting_structure": "a calculated one from the Materials Project"}, "ground_state": {"method": "r²SCAN", "program": "our DFT code", "energy_above_hull_meV_per_atom": 0, "magnetic_order": "none"}, "run_times": {"this_property": ["Our DFT code, r²SCAN single point with Bader charges (5 atoms, 500 k-points): 3 s on 4 vCPUs (AMD EPYC)."]}}